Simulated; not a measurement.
{"formula": "HfZrTiNi2Pd2As4", "space_group": "Pm", "property": "band gap", "method": {"name": "HSE06, without phonons or spin–orbit coupling, but for the values that name the coupling", "program": "dft", "known_error": "In our tests HSE06 closed several narrow gaps, of up to 0.3 eV, and an optical one of 0.75 eV. A zero can also be false where the real crystal has a lower symmetry."}, "structure": {"cell": {"a": 6.522, "b": 3.825, "c": 7.334, "beta": 91.05}, "sites": [["Hf", "1a", 0, 0, 0], ["Zr", "1b", 0.445, 0.5, 0.5144], ["Ti", "1b", 0.9316, 0.5, 0.3833], ["Ni", "1a", 0.0906, 0, 0.6354], ["Ni", "1b", 0.8506, 0.5, 0.7449], ["Pd", "1a", 0.6276, 0, 0.2533], ["Pd", "1b", 0.3229, 0.5, 0.1283], ["As", "1a", 0.2045, 0, 0.3331], ["As", "1a", 0.7288, 0, 0.5928], ["As", "1b", 0.2201, 0.5, 0.8029], ["As", "1b", 0.7196, 0.5, 0.0515]], "relaxed_in": "r²SCAN", "starting_structure": "a calculated one from the Open Quantum Materials Database"}, "values": {"band_gap_eV": 0.0, "band_gap_with_spin_orbit_eV": 0.0}, "ground_state": {"method": "r²SCAN", "program": "dft", "energy_above_hull_meV_per_atom": 16, "band_gap_eV": 0.0, "band_gap_with_spin_orbit_eV": 0.0, "magnetic_order": "none"}, "notes_on_the_results": {"notes": ["The valence and conduction bands overlap, by at least 0.49 eV.", "When HSE06 is made self-consistent with spin–orbit coupling, any gap is still under 0.05 eV."]}, "run_times": {"this_property": ["HSE06 single point with band energies (11 atoms, 105 k-points, bands at 14 k-points): 30 s on 16 vCPUs (AMD EPYC).", "HSE06+SOC single point with band energies (11 atoms, 105 k-points, bands at 3 k-points): 4.1 min on 32 vCPUs (AMD EPYC).", "Together these used 2.3 vCPU-hours."]}}